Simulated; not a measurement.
{"formula": "C16H13BrOS", "space_group": "Cc", "property": "effective masses", "method": {"name": "r²SCAN+rVV10 without spin–orbit coupling or phonons, as the bare bands' conductivity masses, averaged over each edge's carriers at 300 K", "program": "The DFT code and BoltzTraP2 26.3.1"}, "notes": ["A carrier's mass is the harmonic mean over directions.", "The distance to the next band is the least at one k-point, among the states within 0.1 eV of the edge.", "A density-of-states mass gives the effective density of states at 300 K, and can lie under the conductivity mass where a band isn't parabolic.", "Values are capped at 50 mₑ. A heavier mass is only rough, and the interpolation's noise can make it far too light.", "Coordinates of k are in the reciprocal axes of the conventional cell."], "caution": "The crystal's structure or ground state is in some doubt; see the notes after the results.", "values": {"electron_mass_mₑ": 5.9, "electron_masses_by_direction_mₑ": {"along c": 3.7, "along b": 4.2, "along a": "over 50"}, "electron_density_of_states_mass_mₑ": 4.1, "effective_density_of_conduction_states_at_300_K_per_cm3": 2.1e+20, "conduction_bottom_at": "Γ", "distance_to_the_next_conduction_band_eV": 0.32, "hole_mass_mₑ": 6.0, "hole_masses_by_direction_mₑ": {"along b": 2.6, "along c": 8.3, "along a": "over 50"}, "hole_density_of_states_mass_mₑ": 5.2, "effective_density_of_valence_states_at_300_K_per_cm3": 3e+20, "valence_top_at": "zone-boundary point k = (1, 0, 0)", "distance_to_the_next_valence_band_eV": 0.16}, "structure": {"cell": {"a": 33.617, "b": 6.817, "c": 5.784, "beta": 90.05}, "sites": [["C", "4a", 0, 0.17, 0], ["C", "4a", 0.006, 0.3305, 0.4377], ["C", "4a", 0.0369, 0.1906, 0.1013], ["C", "4a", 0.0407, 0.2695, 0.325], ["C", "4a", 0.0779, 0.2782, 0.45], ["C", "4a", 0.1145, 0.2325, 0.3707], ["C", "4a", 0.1484, 0.2314, 0.5297], ["C", "4a", 0.1891, 0.2364, 0.4283], ["C", "4a", 0.1962, 0.311, 0.2074], ["C", "4a", 0.2213, 0.1753, 0.5635], ["C", "4a", 0.2348, 0.328, 0.1243], ["C", "4a", 0.26, 0.1876, 0.4814], ["C", "4a", 0.266, 0.2653, 0.2621], ["C", "4a", 0.3846, 0.221, 0.6835], ["C", "4a", 0.4654, 0.2704, 0.6166], ["C", "4a", 0.4688, 0.1885, 0.8372], ["H", "4a", 0.0083, 0.3932, 0.6093], ["H", "4a", 0.0631, 0.1406, 0.0084], ["H", "4a", 0.0758, 0.3228, 0.6304], ["H", "4a", 0.1196, 0.1942, 0.1911], ["H", "4a", 0.1718, 0.3574, 0.0975], ["H", "4a", 0.2154, 0.117, 0.7343], ["H", "4a", 0.2403, 0.3888, 0.9546], ["H", "4a", 0.2848, 0.1383, 0.5859], ["H", "4a", 0.3554, 0.2477, 0.6078], ["H", "4a", 0.3881, 0.0648, 0.7197], ["H", "4a", 0.3877, 0.3072, 0.8415], ["H", "4a", 0.4429, 0.14, 0.9324], ["H", "4a", 0.4975, 0.3953, 0.3298], ["O", "4a", 0.1443, 0.2276, 0.7414], ["S", "4a", 0.4201, 0.3046, 0.473], ["Br", "4a", 0.3185, 0.2847, 0.1416]], "relaxed_in": "r²SCAN+rVV10", "starting_structure": "a measured one from the Crystallography Open Database"}, "ground_state": {"method": "r²SCAN+rVV10", "program": "dft", "energy_above_hull_meV_per_atom": 190, "magnetic_order": "none"}, "notes_on_the_results": {"notes": ["Electrons, whose edge lies at Γ: 3.71 mₑ along c, 4.20 along b and 210 along a, with a harmonic mean of 5.86. Their density-of-states mass, with all bands and valleys, is 4.11 mₑ. At the edge's own wavevector, the next band lies 0.54 eV higher. Among the states within 0.1 eV of the edge, that vertical distance falls to about 0.32 eV.", "The valence band comes within 0.02 eV of its top at Γ too.", "Holes, whose edge lies at the zone-boundary point k = (1, 0, 0): 2.63 mₑ along b, 8.27 along c and 1900 along a, with a harmonic mean of 5.98. Their band comes within 0.02 eV of that edge at Γ, where the gap counts as direct. Their density-of-states mass, with all bands and valleys, is 5.21 mₑ. At the edge's own wavevector, the next band lies 0.49 eV lower. Among the states within 0.1 eV of the edge, that vertical distance falls to about 0.16 eV.", "The remaining notes are on the crystal's structure and ground state.", "In our tests on crystals of molecules, so narrow a gap in r²SCAN+rVV10 was typically 25 to 40% narrower than HSE06's, which may itself be too narrow."], "on_the_method": {"known_error": "We have no test on crystals of molecules or on bands as narrow as its electrons' and holes', whose masses depend strongly on the functional, and whose real carriers often hop as small polarons."}}, "run_times": {"this_property": ["r²SCAN+rVV10 single point with band energies, 5 runs (64 atoms, 20 k-points): from 32 s (bands at 143 k-points) to 2.1 min (bands at 320 k-points) on 16 vCPUs, summing to 5.9 min.", "BoltzTraP2, band interpolation and Boltzmann transport (64 atoms, 4 bands, 223 irreducible k-points): 3 s on 4 vCPUs (AMD EPYC).", "Together these used 95 vCPU-minutes."]}}